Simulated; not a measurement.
{"formula": "BiAsO3", "space_group": "P2_1/c", "property": "spin–orbit splittings at the band edges", "method": {"name": "r²SCAN with spin–orbit coupling", "program": "dft", "known_error": "In our tests on 11 semiconductors with no atom heavier than tellurium, r²SCAN's split-off energies were typically 5% under the measured ones (in Carrier and Wei, arXiv:cond-mat/0403409), while its gaps are usually too narrow, and its spin splittings have had only one test against measurement (Sakano et al., arXiv:1205.3005)."}, "notes": ["The bands, and so the gap, were made self-consistent with spin–orbit coupling, with no atom moved.", "The crystal has an inversion, which with time reversal keeps every level twofold, so no band's spins are split.", "Coordinates of k are in the reciprocal axes of the conventional cell.", "The remaining notes are on the crystal's structure and ground state.", "Without spin–orbit coupling, a wide gap in r²SCAN+rVV10 of an oxide of Bi is typically within about 10% of the measured edge of absorption.", "With spin–orbit coupling a gap in r²SCAN+rVV10 is usually too narrow, so it needn't be nearer the real one than the gap without."], "values": {"r²SCAN_gap_without_the_coupling_eV": 3.0, "r²SCAN_gap_with_the_coupling_eV": 2.6, "valence_top_at": "zone-boundary point k = (0.5, 0, 0)", "conduction_bottom_at": "near k = (0.37, 0, −0.31)", "valence_spin_splitting_meV": 0, "valence_spin_splitting_coefficient_α_eV_Å": 0, "conduction_spin_splitting_meV": 0, "conduction_spin_splitting_coefficient_α_eV_Å": 0}, "structure": {"cell": {"a": 4.479, "b": 12.333, "c": 6.717, "beta": 126.4}, "sites": [["Bi", "4e", 0.195, 0.1465, 0.1725], ["As", "4e", 0.2698, 0.0793, 0.727], ["O", "4e", 0.0474, 0.5736, 0.6963], ["O", "4e", 0.0908, 0.1907, 0.5185], ["O", "4e", 0.3999, 0.6504, 0.494]], "relaxed_in": "r²SCAN+rVV10", "starting_structure": "a calculated one from the Alexandria database"}, "ground_state": {"method": "r²SCAN+rVV10", "program": "dft", "energy_above_hull_meV_per_atom": 0, "magnetic_order": "none"}, "notes_on_the_results": {"notes": ["Without the coupling, neither edge is a threefold level that lies clear of the other bands, so no split-off energy is given."]}, "run_times": {"this_property": ["r²SCAN single point (20 atoms, 30 k-points): 13 s on 4 vCPUs (AMD EPYC).", "r²SCAN single point (20 atoms, 120 k-points): 11 s on 16 vCPUs (AMD EPYC).", "r²SCAN single point with band energies (20 atoms, 30 k-points, bands at 94 k-points): 14 s on 16 vCPUs (AMD EPYC).", "r²SCAN single point with band energies, 3 runs (20 atoms, 30 k-points): from 12 s (bands at 10 k-points) to 19 s (bands at 26 k-points) on 4 vCPUs (AMD EPYC), summing to 48 s.", "r²SCAN+SOC single point with band energies (20 atoms, 30 k-points, with a search for the band edges over many further k-points): 31 s on 16 vCPUs (AMD EPYC).", "Together these used 19 vCPU-minutes."]}}